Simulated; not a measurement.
{"material": "amorphous Si₇₁Ca₂₉ oxynitride with 44% N", "family": "silicate glasses and oxynitrides", "design": {"base": "Si", "second": "Ca", "second_percent": 29, "third": null, "third_percent": 0, "fourth": null, "fourth_percent": 0, "nitrogen": 44}, "nominal_atomic_percent": {"Ca": 12.08, "N": 25.68, "O": 32.68, "Si": 29.56}, "method": "One cell of this glass, which learned potentials quenched from the melt and DFT then relaxed. One cell's values scatter about the glass's. Springs kept the hot anions from pairing. So fast a quench leaves more disorder than a real glass has, and the composition may really crystallise or unmix. VASP then calculated the cells in r²SCAN+rVV10 at one k-point, without spin. A cell counts as relaxed if no force is over 0.15 eV/Å. A learned potential proposes how the ions follow a strain or a field, and directions in which it slides are pinned. That can leave one cell's modulus a fifth too high. The moduli are Voigt's averages, an upper bound. Neighbours are counted within 1.32 times the cation's usual distance to its three nearest anions, and their means are over the cations. The mean bond length averages each kind of bond's median. The formation energy is from the elements' crystals and molecules, whose runs had their own cutoff and k-meshes, with no correction. The electrons' responses are plain r²SCAN's. The spectrum is of independent electrons on a finer mesh, with the empty bands raised by HSE06's shift. Tauc's line is fitted where α is 30,000 to 200,000 per cm, and no gap is given where it ends well below the cells' lowest transitions. The index is at 633 nm, from ε∞ in a finite field, with that spectrum's dispersion.", "check_against_measurements": {"summary": "Against measurements on dense films and bulk glasses of oxides and oxynitrides, this method's mean error, and its root-mean-square error in a change, were: density 1% low and 5% (45 cases); Young's modulus 18% low and 21% (29 cases); index 1% high and 3% (34 cases); dielectric constant κ 3% low and 37% (76 cases); Tauc gap 13% low and 23% (31 cases, and 1 with no value). Over amorphous materials of all sorts, they were 1% high and 2% for 50 bond lengths, and 1% high and 13% for 53 coordination numbers. No formation energy or thermal conductivity was compared.", "properties": {"density": {"bar": "met", "least_change_taken_as_resolved": "12%"}, "Young's modulus": {"bar": "missed, with an error in a change of 21% (23% among films), against a bar of 11% and 64% for predicting no change", "least_change_taken_as_resolved": "26%"}, "refractive index": {"bar": "missed, with an error in a change of 4.1% among films, against a bar of 3.5% and 19% for predicting no change", "least_change_taken_as_resolved": "7%"}, "dielectric constant κ": {"bar": "missed, with an error in a change of 37% (45% among films), against a bar of 15% and 90% for predicting no change", "least_change_taken_as_resolved": "45%"}, "Tauc gap": {"bar": "missed, with an error in a change of 23%, against a bar of 9% and 39% for predicting no change", "least_change_taken_as_resolved": "26%"}, "mean bond length": {"bar": "missed, with an error in a change of 2.7% among films, against a bar of 2% and 22% for predicting no change", "least_change_taken_as_resolved": "4%"}, "mean coordination number": {"bar": "missed, with an error in a change of 13% (15% among films), against a bar of 10% and 69% for predicting no change", "least_change_taken_as_resolved": "17%"}}}, "atoms_in_the_cell": {"Ca": 12, "N": 26, "O": 33, "Si": 30}, "density_g_per_cm3": 2.769, "youngs_modulus_gpa": 111.914, "mean_coordination": 4.476, "mean_bond_length_angstrom": 1.962, "formation_energy_ev_per_atom": -2.24, "bulk_modulus_gpa": 85.177, "shear_modulus_gpa": 43.682, "failures": [], "structure_from_the_learned_potential": {"cubic_cell_side_angstrom": 11.013, "positions_angstrom": {"Ca": [[8.209, 0.343, 0.328], [2.713, 8.245, 8.994], [0.043, 9.142, 6.688], [8.639, 7.766, 9.887], [5.195, 8.26, 10.924], [1.905, 7.388, 4.281], [5.033, 1.755, 0.808], [7.034, 4.299, 6.671], [9.916, 2.133, 6.379], [9.815, 3.147, 2.857], [4.423, 4.726, 8.71], [8.029, 6.727, 2.823]], "N": [[6.469, 1.143, 9.934], [6.195, 4.858, 4.382], [9.232, 4.988, 7.144], [7.62, 2.125, 7.357], [2.365, 3.947, 9.722], [2.156, 3.289, 1.477], [3.118, 1.02, 5.231], [6.761, 0.231, 2.204], [4.712, 9.911, 9.176], [4.36, 3.37, 6.52], [3.018, 3.465, 4.05], [1.003, 10.03, 4.608], [5.037, 8.792, 6.644], [10.918, 3.266, 8.544], [9.652, 0.535, 4.288], [5.066, 0.683, 7.018], [2.706, 10.218, 7.013], [0.857, 5.593, 0.52], [2.43, 1.858, 7.822], [7.325, 7.732, 7.952], [4.907, 3.875, 1.986], [7.487, 2.782, 2.963], [9.749, 7.475, 0.96], [1.951, 4.48, 6.89], [3.419, 1.064, 2.434], [7.215, 10.473, 7.808]], "O": [[9.574, 5.478, 10.01], [6.343, 8.38, 1.843], [10.983, 3.116, 0.17], [10.173, 3.857, 4.907], [0.202, 0.388, 7.161], [3.034, 7.38, 0.136], [8.019, 9.319, 3.593], [10.441, 0.794, 10.17], [1.57, 10.504, 9.209], [6.403, 3.819, 9.03], [9.584, 9.003, 8.353], [1.999, 7.448, 6.967], [5.582, 9.885, 4.032], [8.652, 2.573, 9.946], [8.902, 6.252, 4.676], [5.581, 6.119, 6.655], [7.142, 9.58, 10.396], [3.54, 5.733, 5.156], [5.374, 2.041, 4.03], [1.226, 7.819, 2.037], [0.267, 6.224, 5.648], [5.299, 7.39, 4.326], [9.309, 4.991, 1.674], [10.517, 9.833, 2.381], [0.629, 1.235, 2.732], [0.349, 9.433, 0.053], [0.398, 6.022, 8.381], [2.822, 5.794, 2.37], [3.324, 9.132, 4.633], [4.78, 7.043, 8.882], [1.728, 0.776, 0.408], [8.803, 9.448, 5.992], [7.23, 0.503, 5.111]], "Si": [[5.187, 5.953, 5.054], [3.3, 4.165, 2.464], [5.731, 7.496, 7.616], [6.059, 3.701, 3.213], [6.321, 10.553, 9.334], [3.168, 4.172, 5.635], [10.141, 5.833, 0.6], [9.81, 5.309, 5.558], [10.146, 4.958, 8.512], [0.017, 10.908, 3.563], [1.692, 3.38, 8.287], [1.231, 6.044, 6.98], [4.88, 8.808, 4.967], [6.822, 1.338, 3.481], [1.657, 0.349, 7.792], [10.256, 2.441, 9.897], [3.803, 1.798, 6.693], [1.974, 1.582, 1.815], [2.048, 6.647, 1.159], [2.484, 10.441, 5.261], [10.895, 8.602, 1.4], [8.186, 9.106, 7.523], [4.418, 10.159, 7.523], [6.604, 9.649, 2.769], [6.774, 0.784, 6.834], [8.53, 10.412, 4.706], [0.753, 10.893, 10.535], [7.202, 2.419, 9.038], [1.422, 3.996, 0.101], [3.683, 1.839, 3.877]]}}, "structure_relaxed_by_dft": {"cubic_cell_side_angstrom": 10.993, "positions_angstrom": {"Ca": [[8.201, 0.369, 0.343], [2.695, 8.222, 8.99], [0.042, 9.121, 6.691], [8.604, 7.747, 9.889], [5.177, 8.223, 10.92], [1.895, 7.379, 4.267], [5.025, 1.794, 0.794], [7.032, 4.298, 6.665], [9.908, 2.168, 6.352], [9.807, 3.131, 2.814], [4.418, 4.727, 8.698], [8.0, 6.712, 2.815]], "N": [[6.444, 1.155, 9.923], [6.19, 4.838, 4.382], [9.236, 4.955, 7.115], [7.604, 2.125, 7.353], [2.355, 3.942, 9.706], [2.166, 3.281, 1.469], [3.122, 1.01, 5.212], [6.761, 0.221, 2.201], [4.693, 9.89, 9.172], [4.355, 3.368, 6.508], [3.036, 3.454, 4.032], [1.0, 9.993, 4.579], [5.03, 8.77, 6.643], [10.9, 3.254, 8.533], [9.637, 0.546, 4.276], [5.053, 0.675, 7.009], [2.685, 10.195, 6.993], [0.841, 5.58, 0.529], [2.426, 1.856, 7.806], [7.328, 7.71, 7.938], [4.91, 3.889, 1.977], [7.485, 2.773, 2.957], [9.717, 7.459, 0.968], [1.942, 4.467, 6.872], [3.426, 1.054, 2.41], [7.195, 10.454, 7.809]], "O": [[9.545, 5.459, 9.995], [6.351, 8.346, 1.842], [10.958, 3.104, 0.177], [10.158, 3.87, 4.85], [0.186, 0.408, 7.128], [3.013, 7.367, 0.133], [8.016, 9.287, 3.607], [10.405, 0.783, 10.165], [1.546, 10.484, 9.173], [6.396, 3.834, 9.02], [9.576, 8.991, 8.367], [1.998, 7.435, 6.957], [5.584, 9.863, 4.029], [8.631, 2.571, 9.938], [8.86, 6.268, 4.683], [5.565, 6.102, 6.648], [7.132, 9.579, 10.398], [3.53, 5.725, 5.138], [5.373, 2.031, 4.012], [1.209, 7.81, 2.046], [0.268, 6.219, 5.622], [5.314, 7.372, 4.321], [9.267, 4.974, 1.673], [10.473, 9.844, 2.346], [0.634, 1.236, 2.718], [0.375, 9.39, 0.049], [0.394, 6.014, 8.366], [2.809, 5.789, 2.367], [3.324, 9.103, 4.627], [4.774, 7.028, 8.876], [1.72, 0.773, 0.39], [8.803, 9.441, 6.002], [7.23, 0.51, 5.107]], "Si": [[5.18, 5.936, 5.044], [3.301, 4.168, 2.455], [5.73, 7.477, 7.608], [6.068, 3.7, 3.198], [6.299, 10.54, 9.334], [3.159, 4.16, 5.617], [10.108, 5.819, 0.606], [9.791, 5.311, 5.531], [10.127, 4.946, 8.501], [0.016, 10.889, 3.546], [1.689, 3.372, 8.269], [1.225, 6.03, 6.962], [4.881, 8.785, 4.965], [6.825, 1.326, 3.479], [1.645, 0.354, 7.762], [10.233, 2.431, 9.881], [3.801, 1.795, 6.679], [1.98, 1.577, 1.794], [2.026, 6.639, 1.16], [2.477, 10.414, 5.242], [10.861, 8.588, 1.399], [8.176, 9.096, 7.531], [4.396, 10.138, 7.518], [6.612, 9.622, 2.766], [6.758, 0.782, 6.832], [8.531, 10.391, 4.71], [0.742, 10.859, 10.509], [7.185, 2.423, 9.03], [1.415, 3.989, 0.107], [3.687, 1.82, 3.858]]}}, "run_times": ["melt and quench on the learned potential PET-MAD-S 1.6 (with VASP's single points, to correct its pressure), 6 runs (101 to 103 atoms): 7,093 to 7,779 s each on 4 vCPUs (AMD EPYC).", "r²SCAN+rVV10 relaxation in VASP, 6 runs (101 to 103 atoms): 370 to 867 s each on 16 vCPUs (AMD EPYC, Intel Xeon).", "r²SCAN response to a field in VASP, 4 runs (101 to 103 atoms): 1,043 to 2,042 s each on 16 vCPUs (AMD EPYC).", "r²SCAN+rVV10 force constants in VASP, 4 runs (101 to 103 atoms): 428 to 794 s each on 16 vCPUs (AMD EPYC, Intel Xeon).", "r²SCAN+rVV10 elastic constants in VASP, 6 runs (101 to 103 atoms): 669 to 1,490 s each on 16 vCPUs (AMD EPYC, Intel Xeon).", "HSE06 levels in VASP, 4 runs (101 to 103 atoms): 130 to 276 s each on 16 vCPUs (AMD EPYC).", "r²SCAN optical spectrum in VASP, 4 runs (101 to 103 atoms): 634 to 1,739 s each on 16 vCPUs (AMD EPYC).", "r²SCAN response to a field in VASP (again, by damped steps, as the Born charges had missed their sum rule) (101 atoms): 2,476 s on 16 vCPUs (AMD EPYC)."]}